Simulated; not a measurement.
{"property": "binding of a point defect to a dislocation", "host": "InP", "host_structure": "zinc-blende", "dislocation": "perfect 60° dislocation", "burgers_vector": "1/2⟨110⟩, 4.18 Å long", "line": "⟨110⟩", "glide_plane": "{111}", "core": "P core", "form": "glide set, with a 5/7 ring and a single period (rings as seen along the line)", "defect": "Te in place of P", "series": ["Substitutes for P, and its vacancy, at the perfect 60° dislocation (P core) in InP, by defect", "Te in place of P at the dislocations of InP, by dislocation"], "definition": "The defect's energy in the perfect crystal less that at its best place found at the core, each over the same cell without it, so that a positive value means attraction. The defect is defined by the atoms added and removed, and may take any shape. The main value has the Fermi level 63% of the way up each method's own gap, which is about as near to the middle as the clean cores stay neutral in HSE06, and on each side the charge that HSE06 makes stable there, among those found. The cores' own bands keep their filling.", "cell": "A periodic cell of 576 atoms, 16.7 Å long along the line, has two straight dislocations of opposite sign. Each lies 20 Å from the nearest other, and the cell was strained to cancel its mean stress, except along the line. They were begun undissociated, and the cell is too small for widely split partials. The two cores are chemically unlike, and can carry opposite charges, which shifts each one's electrostatic potential. One dislocation takes the defect.", "method": "Plane-wave PAW DFT in our DFT code, at 0 K, with no vibrations or spin–orbit coupling. Every run has a cutoff of 330 eV (the middle of its fade, and below the program's default for many elements) and Gaussian smearing of 0.01 eV. r²SCAN relaxed the structures, at its own lattice. The values in HSE06 and a dielectric-dependent r²SCAN hybrid (10.3% exact exchange, which is 1/ε∞ in r²SCAN) are single points on those. Each supercell's energy follows our DFT code's search for lower electronic states, magnetic ones included. The reference is a perfect supercell of 576 atoms with the same length along the line. Forces are under 0.02 eV/Å, at the k-point (¼, ¼, ¼). Charged cells have Kumagai and Oba's correction, with r²SCAN's static permittivity (a mean of 12.7), and the two cells are aligned by the potential at the atoms farthest from the cores. A charge counts only where our own test finds its carriers bound to the defect, and not spread through the cell or along a core. A carrier that only a hybrid's own relaxation would trap is missed.", "search": "At the core the learned potential PET-MAD made 57 relaxations, from unlike sites and from random leaps. At each charge of the main search another learned potential relaxed 37 starts. DFT relaxed 15 structures: the lowest of those and some sites picked for their strain or bonding, and at other charges its own lowest and some with a bond opened. The perfect crystal was searched likewise, with 3 in DFT.", "known_errors": "This kind of calculation missed its small check against measurements. In Si, r²SCAN binds neutral O 44% and neutral B 90% more strongly than measured, and neutral Au 53% more weakly, though measurements average over sites. A weaker check of sites, mostly against images of nitride alloys, passed with 9 of 10: in eight cases in GaN, AlN and diamond (four from one experiment) r²SCAN puts the solute on the observed side of the core, as its size alone would, and in GaN it picks the dislocation that gathers more Al, but not the one that gathers more Mg. Binding energies in other hosts, and the charge levels, are unchecked. In 15 repeats, a cell with 1.8 times the atoms changed r²SCAN's binding by 0.025 eV (3%) on average, and by up to 0.08 eV (20%) for a charged dopant in GaAs. In 5, a longer line changed it by 0.016 eV (1%) on average. In 29 random cases, two searches from different seeds, one twice as wide and neither with exchanges of atoms, gave main values within 0.05 eV in 25. For a vacancy and an interstitial in SiC they differed by 0.6 and 0.7 eV (19 and 66%). In 6 cases the energy at some charge differed by over 0.1 eV, so the other charges and the levels are less sure. On 67 bindings in 14 semiconductors, r²SCAN in VASP differed by 0.024 eV (2%) on average, and at most by 0.18 eV (43%), for Cu in InP. That leaves out five in which VASP ended in another spin state, and those in which it gave no value. In 58 tests of r²SCAN, PBEsol and RPBE on small cells, these settings gave forces within 0.5% of those at 600 eV with the default cores.", "doubts": ["A charged defect's binding here includes the electrostatic potential of a charged line, which depends on the distance to the other core, and in a real crystal on its screening."], "charge": {"at_the_core": 1, "in_the_perfect_crystal": 1}, "binding_energy_eV": {"r²SCAN": 0.44, "HSE06": 0.45, "dielectric-dependent r²SCAN hybrid": 0.44}, "agreement": "All find attraction. They span 0.01 eV, or 2% of their mean size.", "by_charge": {"+1": {"r²SCAN at the core": "4 In at 2.81–3.37 Å, 0.0 μB", "r²SCAN in the perfect crystal": "4 In at 2.86 Å, 0.0 μB", "binding_eV": {"r²SCAN": 0.44, "HSE06": 0.45}}, "0": {"r²SCAN at the core": "leaves electrons in a band", "r²SCAN in the perfect crystal": "leaves electrons in a band"}, "−1": {"r²SCAN at the core": "leaves electrons in a band", "r²SCAN in the perfect crystal": "leaves electrons in a band"}}, "charge_levels": {"about": "Transitions between the charges that count, in eV above the perfect crystal's valence edge, so with no shallow, hydrogen-like ones. HSE06 has only the charges that r²SCAN makes stable, or nearly so, in or near its gap, at the core or in the crystal. The core's are given only within the window in which the clean core stays neutral, as judged by the clean array's bands and by opening or forming a bond to trap two carriers, with like trials of one.", "r²SCAN": {"crystal's_gap": 1.03, "in_the_perfect_crystal": "none found", "window": [0.53, 0.89], "at_the_core": "none found", "binding_eV_with_the_Fermi_level_at_the_window's_ends": [0.44, 0.44]}, "HSE06": {"crystal's_gap": 1.36, "in_the_perfect_crystal": "none found", "window": [0.81, 1.2], "at_the_core": "none found", "binding_eV_with_the_Fermi_level_at_the_window's_ends": [0.45, 0.45]}}, "by_place": {"about": "r²SCAN's binding at each unlike place that it relaxed, with the charge +1 there and in the perfect crystal.", "columns": ["x from the core's middle (Å)", "y", "the clean site's volume (% over the crystal's)", "nearest atoms", "binding (eV)"], "rows": [[4.4, 0.1, -1.2, "4 In at 2.81–3.37 Å", 0.44], [-4.3, 0.2, 0.0, "4 In at 2.81–3.50 Å", 0.42], [-1.2, 3.5, 6.7, "4 In at 2.88–3.01 Å", 0.38], [2.7, 3.5, 5.6, "4 In at 2.87–2.96 Å", 0.37], [1.0, 0.1, 1.0, "1 P + 2 In at 2.50–2.85 Å", 0.27], [11.0, 10.5, -0.1, "4 In at 2.85–2.87 Å", -0.02, "between the dislocations"], [-0.9, 0.0, -9.4, "1 P + 3 In at 2.52–2.91 Å", -0.18]]}, "structures_in_r²SCAN": {"about": "Of the main states. Atoms are given in Å from the guest, with z along the line, and at the core y normal to {111}. The crystal's nearest neighbours are 2.56 Å apart. A Löwdin charge depends on its basis, and suits only a comparison of the two places.", "clean_core": {"period_ang": 4.18, "in_8.35_ang_of_line": {"rings_of_3_4_5_or_7_atoms": {"5": 2, "7": 6}, "atoms_without_their_four_usual_neighbours": {"P bonded to 2 In and 1 P": 2, "P bonded to 3 In and 1 P": 2}}, "shortest_and_longest_bonds_ang": {"In–P": [2.49, 2.72], "P–P": [2.21, 2.21]}, "least_and_greatest_bond_angle_deg": [83, 136]}, "at_the_core": {"ang_from_the_core's_middle": 4.4, "side": "level with its middle", "clean_site's_Voronoi_volume_percent_over_the_crystal's": -1.2, "clean_site's_neighbours": {"In": 4}, "electron's_potential_energy_at_the_clean_site_over_the_far_atoms'_eV": 0.2, "nearest_atoms": "4 In at 2.81–3.37 Å", "ang_off_its_site": 0.14, "host_atoms_that_moved_over_0.3_bonds": 1, "Lowdin_charge_e": 0.01, "moment_added_to_the_cell_muB": 0.0, "charge_correction_eV": 0.05, "atoms": ["Te 0.00 0.00 0.00", "In -1.39 0.93 2.25", "In 2.60 1.04 0.31", "In 0.71 -2.66 0.85", "In -1.79 0.93 -2.70", "P -3.49 -0.02 -1.14", "In -2.80 -2.48 -0.90", "P -1.65 -3.39 1.17", "P 1.87 -3.33 -1.31", "P 1.99 3.54 0.09", "P 3.70 0.12 -1.79", "P 0.04 0.02 -4.16", "In 0.63 -2.42 -3.40", "P 0.07 0.04 4.31", "P -1.74 3.47 2.03", "P 3.71 0.13 2.46", "P -1.81 3.48 -2.23"]}, "in_the_perfect_crystal": {"nearest_atoms": "4 In at 2.86 Å", "ang_off_its_site": 0.0, "host_atoms_that_moved_over_0.3_bonds": 0, "Lowdin_charge_e": 0.07, "moment_added_to_the_cell_muB": 0.0, "charge_correction_eV": 0.06, "atoms": ["Te 0.00 0.00 0.00", "In -1.35 0.96 -2.33", "In -1.35 0.96 2.33", "In 2.69 0.96 0.00", "In 0.00 -2.86 0.00", "P 0.01 -0.01 -4.22", "P 0.01 -0.01 4.23", "P 3.66 -0.01 -2.13", "P 3.66 -0.01 2.13", "P 1.23 -3.45 2.13", "P 1.23 -3.45 -2.13", "P 2.43 3.47 0.00", "P -2.46 -3.45 0.00", "P -1.22 3.47 -2.11", "P -3.68 -0.01 2.11", "P -3.68 -0.01 -2.11", "P -1.22 3.47 2.11"]}}, "run_times": ["r²SCAN relaxation of the host alone in the dipole's cell, with a search for lower electronic states, in our DFT code (576 atoms): 53 s on one H200.", "a search of a defect's sites and shapes, with the learned potential PET-MAD, 2 runs (576 atoms): 145 to 162 s each on 16 vCPUs (AMD EPYC).", "r²SCAN relaxation of the defect in the dipole's cell, with a search for lower electronic states, in our DFT code, 15 runs (576 atoms): 54 to 128 s each on one H100.", "relaxations with a learned potential, and not DFT, 6 runs (576 atoms): 2 to 5 s each on one shared H100.", "r²SCAN relaxation of the host after the guest has left, in the dipole's cell, with a search for lower electronic states, in our DFT code, 2 runs (576 atoms): 57 to 72 s each on one H100.", "HSE06 single point of the defect in the dipole's cell, with a search for lower electronic states, in our DFT code, 2 runs (576 atoms): 130 to 143 s each on one H100.", "HSE06 single point of the host alone in the dipole's cell, with a search for lower electronic states, in our DFT code (576 atoms): 116 s on one H100.", "r²SCAN relaxation of carriers that the clean core traps, in the dipole's cell, with a search for lower electronic states, in our DFT code (576 atoms): 379 s on one H200.", "HSE06 single point of carriers that the clean core traps, in the dipole's cell, with a search for lower electronic states, in our DFT code (576 atoms): 240 s on one H200.", "r²SCAN relaxation of carriers that the clean core traps, in the dipole's cell, with a search for lower electronic states, in our DFT code, 7 runs (576 atoms): 55 to 415 s each on one H100.", "HSE06 single point of carriers that the clean core traps, in the dipole's cell, with a search for lower electronic states, in our DFT code, 2 runs (576 atoms): 127 to 142 s each on one H100.", "dielectric-dependent r²SCAN hybrid single point of the defect in the dipole's cell, with a search for lower electronic states, in our DFT code (576 atoms): 164 s on one H100.", "dielectric-dependent r²SCAN hybrid single point of the host alone in the dipole's cell, with a search for lower electronic states, in our DFT code (576 atoms): 153 s on one H100.", "r²SCAN relaxation of the host alone in the perfect supercell, with a search for lower electronic states, in our DFT code (576 atoms): 46 s on one H100.", "r²SCAN relaxation of the defect in the perfect supercell, with a search for lower electronic states, in our DFT code, 3 runs (576 atoms): 53 to 68 s each on one H100.", "HSE06 single point of the defect in the perfect supercell, with a search for lower electronic states, in our DFT code (576 atoms): 140 s on one H100.", "HSE06 single point of the host alone in the perfect supercell, with a search for lower electronic states, in our DFT code (576 atoms): 111 s on one H200.", "dielectric-dependent r²SCAN hybrid single point of the defect in the perfect supercell, with a search for lower electronic states, in our DFT code (576 atoms): 183 s on one H100.", "dielectric-dependent r²SCAN hybrid single point of the host alone in the perfect supercell, with a search for lower electronic states, in our DFT code (576 atoms): 148 s on one H200."]}